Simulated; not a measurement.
{"material": "amorphous Sn₅₄Ga₃₀In₁₆ oxide", "family": "amorphous oxide semiconductors", "design": {"base": "Sn", "second": "Ga", "second_percent": 30, "third": "In", "third_percent": 16, "fourth": null, "fourth_percent": 0}, "nominal_atomic_percent": {"Ga": 10.83, "In": 5.78, "O": 63.9, "Sn": 19.49}, "method": "One cell of this glass, which learned potentials quenched from the melt and DFT then relaxed. One cell's values scatter about the glass's. Springs kept the hot anions from pairing. So fast a quench leaves more disorder than a real glass has, and the composition may really crystallise or unmix. VASP then calculated the cells in r²SCAN+rVV10 at one k-point, without spin. A cell counts as relaxed if no force is over 0.15 eV/Å. A learned potential proposes how the ions follow a strain or a field, and directions in which it slides are pinned. That can leave one cell's modulus a fifth too high. The moduli are Voigt's averages, an upper bound. Neighbours are counted within 1.32 times the cation's usual distance to its three nearest anions, and their means are over the cations. The mean bond length averages each kind of bond's median. The formation energy is from the elements' crystals and molecules, whose runs had their own cutoff and k-meshes, with no correction. The electrons' responses are plain r²SCAN's. ε∞ is from our DFT code, by perturbation theory on a 3×3×3 mesh, with the cells as VASP had relaxed them. The ions' part of κ is VASP's, with Born charges from a finite field at one k-point. The spectrum is VASP's, of independent electrons on a 3×3×3 mesh, with the empty bands raised by HSE06's shift. Tauc's line is fitted where α is 30,000 to 200,000 per cm, and no gap is given where it ends well below the cells' lowest transitions. The index is at 633 nm, from our DFT code's ε∞, with that spectrum's dispersion.", "check_against_measurements": {"summary": "Against measurements on dense films and bulk glasses of oxides and oxynitrides, this method's mean error, and its root-mean-square error in a change, were: density 1% low and 5% (45 cases); Young's modulus 18% low and 21% (29 cases); index 1% high and 3% (34 cases); dielectric constant κ 3% low and 37% (76 cases); Tauc gap 13% low and 23% (31 cases, and 1 with no value). Over amorphous materials of all sorts, they were 1% high and 2% for 50 bond lengths, and 1% high and 13% for 53 coordination numbers. No formation energy or thermal conductivity was compared. Those cases had ε∞ from VASP's finite field at one k-point, so the index and κ with our DFT code's ε∞ haven't been compared with measurements.", "properties": {"density": {"bar": "met", "least_change_taken_as_resolved": "12%"}, "Young's modulus": {"bar": "missed, with an error in a change of 21% (23% among films), against a bar of 11% and 64% for predicting no change", "least_change_taken_as_resolved": "26%"}, "refractive index": {"bar": "missed, with an error in a change of 4.1% among films, against a bar of 3.5% and 19% for predicting no change", "least_change_taken_as_resolved": "7%"}, "dielectric constant κ": {"bar": "missed, with an error in a change of 37% (45% among films), against a bar of 15% and 90% for predicting no change", "least_change_taken_as_resolved": "57%"}, "mean bond length": {"bar": "missed, with an error in a change of 2.7% among films, against a bar of 2% and 22% for predicting no change", "least_change_taken_as_resolved": "4%"}, "mean coordination number": {"bar": "missed, with an error in a change of 13% (15% among films), against a bar of 10% and 69% for predicting no change", "least_change_taken_as_resolved": "17%"}}}, "atoms_in_the_cell": {"Ga": 10, "In": 6, "O": 62, "Sn": 19}, "density_g_per_cm3": 6.477, "youngs_modulus_gpa": 123.74, "mean_coordination": 5.629, "mean_bond_length_angstrom": 2.044, "formation_energy_ev_per_atom": -1.816, "static_dielectric_constant": 15.211, "refractive_index": 2.118, "bulk_modulus_gpa": 120.729, "shear_modulus_gpa": 46.547, "electronic_dielectric_constant": 4.267, "hse06_gap_between_levels_at_gamma_ev": 2.315, "failures": [], "structure_from_the_learned_potential": {"cubic_cell_side_angstrom": 10.619, "positions_angstrom": {"Ga": [[4.631, 4.11, 5.718], [4.249, 1.23, 4.609], [0.897, 6.539, 2.506], [1.604, 5.113, 5.03], [8.425, 7.631, 7.428], [3.154, 6.87, 7.465], [5.301, 8.977, 8.65], [5.822, 6.253, 4.271], [6.944, 2.787, 3.171], [6.815, 3.841, 0.262]], "In": [[2.305, 0.188, 10.368], [7.648, 10.27, 2.842], [9.669, 8.691, 4.938], [4.077, 8.519, 1.967], [0.599, 9.717, 7.622], [1.887, 3.732, 9.839]], "O": [[9.963, 5.152, 2.437], [1.128, 0.993, 8.188], [3.225, 2.965, 8.383], [8.016, 3.07, 1.531], [8.84, 2.406, 6.742], [5.513, 4.674, 9.729], [7.626, 9.081, 4.548], [5.731, 0.276, 5.278], [10.022, 7.108, 8.928], [2.996, 4.771, 0.777], [6.481, 0.707, 7.875], [4.05, 8.582, 6.496], [2.39, 7.861, 3.046], [7.695, 5.697, 0.455], [4.889, 7.866, 4.206], [1.06, 9.473, 5.43], [3.063, 7.818, 0.173], [1.965, 8.214, 8.091], [2.398, 5.845, 9.108], [8.087, 1.396, 4.398], [5.611, 2.723, 4.75], [5.813, 3.198, 7.273], [9.058, 0.543, 8.888], [8.716, 8.341, 1.821], [2.175, 6.671, 5.816], [2.706, 3.7, 5.529], [7.31, 6.32, 3.249], [9.383, 9.142, 7.0], [1.236, 10.605, 1.659], [6.615, 9.147, 9.947], [1.883, 5.066, 3.182], [6.126, 8.978, 2.068], [0.24, 2.305, 10.546], [0.739, 1.561, 5.372], [0.635, 9.516, 9.961], [3.672, 1.374, 6.412], [0.008, 2.285, 3.021], [8.403, 3.615, 9.474], [0.438, 7.537, 1.038], [7.738, 6.125, 8.304], [0.144, 4.858, 0.008], [9.999, 10.069, 3.328], [6.008, 1.811, 10.264], [8.716, 6.871, 5.774], [4.128, 5.301, 7.119], [3.923, 10.359, 1.069], [3.083, 10.425, 4.049], [10.553, 7.055, 3.981], [8.598, 0.216, 0.969], [5.477, 3.547, 1.767], [3.12, 2.085, 0.154], [6.295, 5.4, 5.83], [8.135, 3.87, 4.225], [5.148, 6.605, 1.399], [4.075, 10.425, 8.91], [10.491, 4.501, 5.242], [4.451, 5.078, 4.051], [6.645, 8.458, 7.317], [3.473, 2.195, 3.032], [4.81, 7.148, 8.727], [0.618, 3.557, 7.948], [6.168, 1.15, 2.589]], "Sn": [[3.588, 4.17, 2.556], [7.425, 0.312, 9.904], [5.989, 5.324, 7.843], [2.735, 8.443, 4.924], [1.262, 7.472, 9.825], [9.694, 2.658, 4.854], [4.106, 6.119, 10.37], [5.918, 8.968, 5.564], [4.672, 1.536, 1.323], [10.018, 3.414, 1.43], [4.72, 1.651, 8.334], [9.048, 5.681, 4.207], [9.855, 2.292, 8.674], [1.966, 2.359, 6.879], [9.126, 5.521, 9.681], [1.137, 0.475, 3.624], [7.072, 7.33, 1.481], [6.977, 1.748, 6.154], [10.216, 9.504, 1.208]]}}, "structure_relaxed_by_dft": {"cubic_cell_side_angstrom": 10.591, "positions_angstrom": {"Ga": [[4.609, 4.113, 5.683], [4.251, 1.222, 4.596], [0.89, 6.517, 2.487], [1.578, 5.104, 5.017], [8.434, 7.612, 7.432], [3.153, 6.859, 7.445], [5.292, 8.953, 8.619], [5.802, 6.245, 4.228], [6.891, 2.806, 3.155], [6.786, 3.835, 0.258]], "In": [[2.297, 0.194, 10.319], [7.627, 10.262, 2.849], [9.658, 8.663, 4.923], [4.056, 8.512, 1.963], [0.591, 9.713, 7.59], [1.881, 3.728, 9.818]], "O": [[9.916, 5.136, 2.425], [1.146, 0.998, 8.192], [3.227, 2.963, 8.372], [7.981, 3.06, 1.534], [8.829, 2.384, 6.741], [5.479, 4.651, 9.702], [7.617, 9.043, 4.528], [5.731, 0.261, 5.276], [9.96, 7.12, 8.904], [2.973, 4.778, 0.774], [6.475, 0.668, 7.861], [4.055, 8.55, 6.497], [2.38, 7.826, 3.033], [7.664, 5.693, 0.435], [4.862, 7.859, 4.192], [1.072, 9.453, 5.42], [3.054, 7.814, 0.159], [1.952, 8.209, 8.063], [2.378, 5.836, 9.075], [8.082, 1.364, 4.406], [5.594, 2.718, 4.744], [5.838, 3.176, 7.275], [9.053, 0.519, 8.864], [8.7, 8.321, 1.798], [2.182, 6.653, 5.795], [2.689, 3.683, 5.506], [7.295, 6.302, 3.205], [9.346, 9.153, 6.969], [1.258, 10.583, 1.647], [6.626, 9.082, 9.93], [1.855, 5.029, 3.165], [6.109, 8.973, 2.077], [0.229, 2.295, 10.525], [0.749, 1.549, 5.366], [0.613, 9.502, 9.929], [3.671, 1.359, 6.405], [0.021, 2.282, 3.013], [8.373, 3.59, 9.456], [0.438, 7.527, 1.028], [7.725, 6.071, 8.261], [0.14, 4.861, 10.59], [9.994, 10.044, 3.316], [5.991, 1.803, 10.238], [8.696, 6.852, 5.765], [4.104, 5.262, 7.108], [3.924, 10.33, 1.029], [3.096, 10.38, 4.024], [10.543, 7.018, 3.988], [8.58, 0.243, 0.972], [5.454, 3.546, 1.774], [3.089, 2.101, 0.184], [6.27, 5.411, 5.808], [8.092, 3.851, 4.231], [5.13, 6.592, 1.398], [4.062, 10.396, 8.88], [10.443, 4.477, 5.24], [4.427, 5.071, 4.018], [6.646, 8.42, 7.31], [3.432, 2.176, 3.033], [4.815, 7.113, 8.703], [0.614, 3.557, 7.929], [6.121, 1.146, 2.613]], "Sn": [[3.557, 4.147, 2.541], [7.413, 0.295, 9.877], [5.966, 5.301, 7.82], [2.737, 8.422, 4.91], [1.252, 7.464, 9.791], [9.668, 2.637, 4.848], [4.091, 6.11, 10.341], [5.925, 8.927, 5.556], [4.653, 1.531, 1.319], [9.978, 3.403, 1.427], [4.723, 1.652, 8.318], [9.01, 5.662, 4.197], [9.828, 2.282, 8.656], [1.97, 2.356, 6.87], [9.095, 5.5, 9.643], [1.158, 0.494, 3.6], [7.046, 7.338, 1.447], [6.969, 1.73, 6.147], [10.194, 9.496, 1.205]]}}, "run_times": ["r²SCAN response to a field in our DFT code, 4 runs (97 atoms): 26 to 29 s each on one H100."]}